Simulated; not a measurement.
{"formula": "TiGe2F8", "space_group": "C2/m", "property": "effective masses", "method": {"name": "r²SCAN+U+rVV10 without spin–orbit coupling or phonons, as the bare bands' conductivity masses, averaged over each edge's carriers at 300 K", "program": "The DFT code and BoltzTraP2 26.3.1", "known_error": "We have no test on bands as narrow as its electrons', whose masses depend strongly on the functional and the U, and whose real carriers often hop as small polarons."}, "notes": ["The layers lie in the ab plane.", "A carrier's mass is the harmonic mean over directions.", "The distance to the next band is the least at one k-point, among the states within 0.1 eV of the edge.", "Coordinates of k are in the reciprocal axes of the conventional cell.", "The remaining notes are on the crystal's structure and ground state.", "In our tests on five chlorides and bromides, the gap in r²SCAN with a U was up to 1.5 eV too narrow. We have tested no fluoride, whose gap may be several eV too narrow."], "values": {"electron_mass_mₑ": 16, "electron_masses_by_direction_mₑ": {"at 6° from a": 11, "along b": 18, "at 6° from the normal to the ab plane": 24}, "electron_mass_within_layers_mₑ": 13, "electron_density_of_states_mass_mₑ": 18, "effective_density_of_conduction_states_at_300_K_per_cm3": 2e+21, "conduction_bottom_at": "zone-boundary point k = (0.5, 0.5, −0.5)", "distance_to_the_next_conduction_band_eV": 0.0, "hole_mass_mₑ": 2.1, "hole_masses_by_direction_mₑ": {"at 29° from the normal to the ab plane": 1.5, "along b": 1.8, "at 4° from [10−1]": 5.0}, "hole_mass_within_layers_mₑ": 2.3, "hole_density_of_states_mass_mₑ": 2.8, "effective_density_of_valence_states_at_300_K_per_cm3": 1.2e+20, "valence_top_at": "zone-boundary point k = (1, 0, −0.5)", "distance_to_the_next_valence_band_eV": 0.55}, "structure": {"cell": {"a": 9.153, "b": 7.035, "c": 5.028, "beta": 105.05}, "sites": [["Ti", "2a", 0, 0, 0], ["Ge", "4i", 0.3533, 0, 0.7223], ["F", "4i", 0.1253, 0, 0.755], ["F", "4i", 0.3906, 0, 0.1005], ["F", "8j", 0.1218, 0.188, 0.2123]], "relaxed_in": "r²SCAN+U+rVV10 (U = 1.4 eV on Ti)", "starting_structure": "a calculated one from the Alexandria database"}, "ground_state": {"method": "r²SCAN+U+rVV10", "program": "dft", "energy_above_hull_meV_per_atom": 31, "magnetic_order": "none"}, "run_times": {"this_property": ["r²SCAN+U+rVV10 single point with band energies, 6 runs (11 atoms, 256 k-points): from 7 s (bands at 1 k-point) to 16 s (bands at 320 k-points) on 16 vCPUs (AMD EPYC), summing to 71 s.", "BoltzTraP2, band interpolation and Boltzmann transport (11 atoms, 5 bands, 503 irreducible k-points): 6 s on 4 vCPUs (AMD EPYC).", "Together these used 19 vCPU-minutes."]}}